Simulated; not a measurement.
{"material": "amorphous Al₇₀Hf₁₈Si₁₂ oxynitride with 50% N", "nominal_atomic_percent": {"Al": 30.17, "Hf": 7.76, "N": 28.45, "O": 28.45, "Si": 5.17}, "how_its_cells_were_made": "The learned potential PET-MAD-S 1.6 cooled 6 melts of about 101 atoms (starting temperature 3700 to 4300 K) at 80 to 95 K/ps, with its pressure corrected to DFT's, to 45% of their starting temperature, and then to 300 K in a few ps. VASP, in r²SCAN+rVV10 without spin, then relaxed each glass's atoms and volume at 0 K. Springs kept the hot anions from pairing. So fast a quench leaves more disorder than a real glass has, and the composition may really crystallise or unmix.", "cell": "Number 2 of 6. One cell's values scatter about the glass's.", "atoms_in_the_cell": {"Al": 31, "Hf": 8, "N": 29, "O": 29, "Si": 5}, "structure": {"method": "A learned potential's quench, last relaxed in r²SCAN+rVV10 by our DFT code.", "cubic_cell_side_angstrom": 10.525, "positions_angstrom": {"Al": [[5.99, 8.42, 6.87], [1.18, 1.15, 6.55], [9.52, 6.26, 2.7], [6.7, 7.4, 4.32], [5.31, 3.6, 3.71], [10.5, 0.76, 2.43], [0.28, 9.07, 6.94], [8.73, 9.22, 3.34], [1.09, 3.71, 8.31], [4.02, 8.6, 3.8], [3.97, 4.86, 8.79], [2.31, 2.22, 3.68], [4.87, 6.55, 1.69], [8.25, 4.76, 4.44], [4.55, 8.0, 9.46], [7.13, 7.22, 10.04], [3.3, 0.36, 1.87], [2.0, 6.19, 10.38], [6.15, 5.26, 6.52], [7.32, 4.39, 1.62], [5.46, 1.85, 0.02], [3.75, 3.68, 1.14], [1.68, 7.28, 5.02], [8.86, 3.25, 6.52], [2.08, 9.45, 9.6], [8.47, 2.01, 0.49], [1.15, 9.78, 4.42], [5.08, 0.37, 7.98], [4.06, 5.7, 4.26], [2.18, 5.29, 2.51], [6.42, 4.47, 9.74]], "Hf": [[9.61, 5.67, 8.26], [0.17, 3.98, 0.88], [0.65, 4.13, 4.84], [1.12, 8.31, 1.74], [5.26, 0.54, 4.57], [3.75, 2.95, 6.19], [8.15, 0.22, 6.0], [9.83, 1.06, 8.72]], "N": [[1.22, 7.84, 10.19], [5.5, 8.05, 0.57], [7.1, 3.67, 3.3], [0.61, 5.12, 9.52], [1.78, 0.63, 3.01], [3.74, 9.41, 8.38], [7.56, 9.48, 1.93], [9.08, 1.93, 2.21], [4.28, 4.71, 2.57], [4.64, 9.13, 5.61], [8.74, 8.19, 10.21], [6.95, 3.04, 0.32], [2.23, 5.63, 4.44], [9.24, 3.02, 4.75], [4.95, 4.51, 5.36], [1.29, 3.56, 2.85], [7.18, 1.18, 4.46], [1.88, 2.5, 5.5], [10.37, 4.2, 7.0], [4.77, 9.99, 2.74], [5.05, 7.12, 3.52], [10.06, 7.54, 7.82], [4.18, 2.19, 4.06], [10.02, 0.28, 6.64], [1.98, 10.1, 6.17], [2.21, 8.45, 3.6], [10.32, 9.91, 1.24], [9.97, 2.63, 10.1], [0.44, 9.81, 8.82]], "O": [[8.42, 0.4, 10.17], [7.63, 8.9, 4.76], [4.61, 1.2, 6.47], [6.61, 10.06, 7.27], [2.67, 7.54, 6.5], [2.67, 9.79, 0.67], [7.79, 5.62, 9.23], [9.81, 7.95, 2.79], [8.99, 4.95, 1.55], [9.87, 5.55, 4.28], [6.42, 6.93, 6.03], [0.29, 8.32, 5.33], [5.6, 4.8, 8.1], [5.75, 0.17, 0.33], [3.02, 6.71, 1.44], [2.27, 4.45, 0.65], [2.84, 4.0, 7.8], [6.39, 5.7, 0.77], [3.54, 6.47, 9.34], [3.95, 1.93, 1.14], [0.67, 6.13, 1.86], [5.08, 1.8, 8.87], [7.76, 4.67, 6.21], [9.91, 10.41, 3.96], [1.15, 1.92, 8.15], [8.25, 1.9, 7.44], [4.64, 4.07, 10.21], [7.73, 6.27, 3.49], [6.04, 7.69, 8.53]], "Si": [[10.27, 8.27, 9.36], [5.91, 9.53, 1.43], [3.24, 9.07, 6.66], [8.19, 2.3, 3.61], [8.75, 9.6, 0.66]]}}, "density": {"method": "The volume that VASP's r²SCAN+rVV10 gave after the learned potential's quench.", "known_error": "It was 4% from the measured density (root mean square) in 45 oxide glasses and dense films.", "g_per_cm3": 4.66}, "thermal_conductivity": {"method": "Calculated by the harmonic theory of Allen and Feldman, in r²SCAN+rVV10 without spin, by our plane-wave PAW DFT code. That relaxed the cell's atoms again at its volume, to 0.003 eV/Å, and found its force constants by perturbation theory, at 500 eV and Γ. They were interpolated to 4×4×4 wavevectors, with the long-ranged forces of the Born charges. A mode's diffusivity sums its couplings to the others by the heat flux, and we gave that sum's delta function a Gaussian's standard deviation of 1.5 meV, which is four spacings of the lower half of the modes. The modes have Bose–Einstein statistics, and the structure is frozen at every temperature. Anharmonicity, the long free paths of sound waves, any electrons' heat and a film's interfaces are left out.", "known_error": "It usually reads low, and it failed its check on films. For about 55 bulk oxide glasses at room temperature, it gave a median 0.8 of the measured value, and 0.65 to 1.1 for eight in ten. About a quarter of those were measured as diffusivities, which we multiplied by our own heat capacities. For 19 oxide and nitride films the median was 0.8 too, but that range was 0.5 to 1.6, and it predicted the changes between one laboratory's films no better than assuming none. In–Zn and In–Ga–Zn oxides read 0.45 to 0.75, and no oxide of Hf or Zr could be checked. Other temperatures are nearly unchecked, and the cold values can be much lower still, as Si₃N₄'s was at 100 K.", "at_300_k_w_per_m_k": 1.02, "along_x_y_and_z_at_300_k_w_per_m_k": [1.04, 1.05, 0.98], "by_temperature_w_per_m_k": {"100 K": 0.37, "150 K": 0.597, "200 K": 0.78, "250 K": 0.919, "300 K": 1.02, "400 K": 1.16, "500 K": 1.24, "600 K": 1.29}}, "dielectric_response": {"method": "Perturbation theory in r²SCAN+rVV10 by our DFT code, on a shifted 2×2×2 mesh, with the ions' part from the harmonic modes at Γ. One soft mode can dominate that part in a cell.", "known_error": "These weren't themselves checked against measurements. In 356 oxide cells both constants were a median 2% above those of a method in VASP, whose static constant erred by about 25% against measured oxides. That one was 1.6 to 1.8 times too high for five of nine films with much La or Zr, and only 0.4 to 0.6 of the four highest measured constants, those of Nb₂O₅, SrTa₂O₆, LaLuO₃ and a bismuth borate.", "electronic_dielectric_constant": 4.02, "static_dielectric_constant": 11.2, "mean_born_charges_e": {"Al": 2.75, "Hf": 4.41, "N": -2.58, "O": -2.11, "Si": 3.13}}, "run_times": ["r²SCAN+rVV10 relaxation, perturbation theory with a field and Allen–Feldman sums in our DFT code (102 atoms): 483 s on 16 vCPUs (AMD EPYC)."]}